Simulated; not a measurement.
{"formula": "ScPt2Si3", "space_group": "C2/m", "property": "relaxed structure and formation energy", "method": {"name": "r²SCAN", "program": "dft", "known_error": "On alloys and other crystals with few anions or none in our tests, it missed measured formation enthalpies by 0.05 eV per atom and volumes by 1.5% on average. Its competing phases and elements may have used any of our builds. Put on one zero, their energies agreed within 0.13 meV per atom in nine of ten, but about one magnetic run in fifty ended in another state."}, "notes": ["A learned potential took the relaxation's first steps, and DFT finished it. No distortion of lower symmetry was looked for, except any that an order of spins or orbitals brings, so the crystal may be unstable against one.", "The values with spin–orbit coupling rest on a further run, with no atom moved. All the others leave it out.", "The hull is built from a list of measured and predicted phases of these elements, in the same method. Most of those were relaxed by a learned potential and then loosely by DFT, which in a few left the potential's cell as it was.", "In our tests the cohesive energies of 22 transition metals missed by 0.4 eV per atom on average, and a compound carries its elements' errors in proportion.", "The states at the Fermi level are averaged over about 0.1 eV.", "A label such as Pt1 counts that element's sites, in the structure's order.", "The formation energy is relative to hcp Sc (ferromagnetic in r²SCAN, unlike the real metal; the moments lower that metal by about 40 meV per Sc atom), fcc Pt and diamond Si."], "structure": {"cell": {"a": 15.241, "b": 3.903, "c": 7.2, "beta": 116.8}, "sites": [["Sc", "4i", 0.1212, 0, 0.1506], ["Pt", "4i", 0.216, 0, 0.7087], ["Pt", "4i", 0.4905, 0, 0.1814], ["Si", "4i", 0.0452, 0, 0.6773], ["Si", "4i", 0.3186, 0, 0.1057], ["Si", "4i", 0.336, 0, 0.5418]], "relaxed_in": "r²SCAN", "before_relaxation": {"source": "a calculated one from the Alexandria database", "space_group": "C2/m", "cell": {"a": 15.299, "b": 3.925, "c": 7.231, "beta": 116.58}, "sites": [["Sc", "4i", 0.1224, 0, 0.1521], ["Pt", "4i", 0.2153, 0, 0.7047], ["Pt", "4i", 0.4897, 0, 0.1795], ["Si", "4i", 0.0455, 0, 0.6764], ["Si", "4i", 0.3177, 0, 0.1045], ["Si", "4i", 0.338, 0, 0.5434]]}}, "values": {"formation_energy_eV_per_atom": -0.793, "energy_above_hull_meV_per_atom": 83, "cohesive_energy_eV_per_atom": 5.69, "band_gap_eV": 0.0, "states_at_fermi_level_per_eV_per_atom": 0.23, "unenhanced_sommerfeld_coefficient_mJ_per_K2_per_mol_of_atoms": 0.53, "density_g_per_cm3": 9.02, "volume_Å3_per_atom": 15.93, "magnetic_order": "none", "formation_energy_with_spin_orbit_eV_per_atom": -0.789, "band_gap_with_spin_orbit_eV": 0.0, "states_at_fermi_level_with_spin_orbit_per_eV_per_atom": 0.23, "dimensions_of_bonding": 3, "is_polar": false, "nearest_neighbours_Å": {"Si–Si": 2.29, "Pt–Si": 2.37, "Sc–Si": 2.8}, "neighbours": {"Sc": "8 Si at 2.80 to 3.29 Å, 6 Pt (2 at 2.87, 2 at 2.95 and 2 at 2.96 Å) and 1 Sc at 3.34 Å", "Pt1": "7 Si at 2.51 to 2.60 Å and 2 Sc at 2.95 Å", "Pt2": "4 Si (2 at 2.37, 1 at 2.42 and 1 at 2.49 Å), 1 Pt at 2.76 Å and 4 Sc (2 at 2.87 and 2 at 2.96 Å)", "Si1": "3 Si (1 at 2.29 and 2 at 2.76 Å), 3 Pt (2 at 2.37 and 1 at 2.51 Å) and 2 Sc at 3.07 and 3.29 Å", "Si2": "4 Pt (1 at 2.42, 2 at 2.55 and 1 at 2.57 Å), 5 Si (4 at 2.76 and 1 at 3.03 Å) and 3 Sc (2 at 3.10 and 1 at 3.17 Å) [distorted cuboctahedron]", "Si3": "4 Pt (1 at 2.49, 2 at 2.53 and 1 at 2.60 Å), 3 Sc (2 at 2.80 and 1 at 3.22 Å) and 3 Si (1 at 3.03 and 2 at 3.10 Å)"}, "lowest_mixture_of_other_formulas": [{"formula": "Sc5Pt9Si7", "space_group": "P-6", "share_of_atoms": 0.7, "formation_energy_eV_per_atom": -1.187, "structure_is_from": "the Materials Project"}, {"formula": "Si", "share_of_atoms": 0.233}, {"formula": "PtSi", "space_group": "Pnma", "share_of_atoms": 0.067, "formation_energy_eV_per_atom": -0.69, "structure_is_from": "the Materials Project"}], "energy_above_that_mixture_meV_per_atom": 83}, "notes_on_the_results": {"notes": ["Another structure of this formula, one built by analogy in space group I4/mmm, lies 32 meV per atom below the crystal. That structure has a formation energy of −0.825 eV per atom and 16.3 Å³ per atom, and is listed with 12 atoms in its primitive cell. On its own mesh of k-points, that structure's gap is zero in r²SCAN.", "No lower state came from starting with parallel or opposed spins.", "Its electrons could fill whole bands, but these overlap the next by at least 1.97 eV."]}, "run_times": {"relaxation_and_ground_state": ["The learned potential PET-MAD, first guess at the structure, which DFT may not use (12 atoms): 11 s on 4 vCPUs (AMD EPYC).", "r²SCAN single point, 4 runs (12 atoms): from 8 s (48 k-points, spin-polarised) to 13 s (240 k-points, light settings) on 4 vCPUs (AMD EPYC), summing to 41 s.", "r²SCAN single point, 9 runs: from 7 s (12 atoms, 200 k-points, spin-polarised, light settings) to 22 s (24 atoms, 96 k-points, spin-polarised, light settings) on 16 vCPUs, summing to 2.2 min.", "r²SCAN relaxation, 2 runs (12 atoms): 16 s (240 k-points, 8 steps) and 34 s (525 k-points, 5 steps) on 16 vCPUs.", "r²SCAN single point with band energies (12 atoms, 240 k-points, bands at 296 k-points): 10 s on 16 vCPUs (AMD EPYC).", "r²SCAN single point with density of states (12 atoms, 108 k-points, 864-point k-mesh for the density of states): 8 s on 16 vCPUs (AMD EPYC).", "r²SCAN+SOC single point with density of states (12 atoms, 108 k-points, 864-point k-mesh for the density of states): 31 s on 16 vCPUs (AMD EPYC).", "Together these used 65 vCPU-minutes."]}}